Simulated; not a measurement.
{"formula": "Na2LuMoO4(PO4)", "space_group": "Ibca", "property": "spin–orbit splittings at the band edges", "method": {"name": "r²SCAN with spin–orbit coupling", "program": "dft", "known_error": "In our tests on 11 semiconductors with no atom heavier than tellurium, r²SCAN's split-off energies were typically 5% under the measured ones (in Carrier and Wei, arXiv:cond-mat/0403409), while its gaps are usually too narrow, and its spin splittings have had only one test against measurement (Sakano et al., arXiv:1205.3005)."}, "notes": ["The bands, and so the gap, were made self-consistent with spin–orbit coupling, with no atom moved.", "The crystal has an inversion, which with time reversal keeps every level twofold, so no band's spins are split.", "r²SCAN puts lutetium's filled 4f level too high, so it may form the valence top here or mix into it, where a real crystal's doesn't.", "Coordinates of k are in the reciprocal axes of the conventional cell.", "The remaining notes are on the crystal's structure and ground state.", "In a wide-gap oxide of Ti, V, Nb, Ta, Mo or W, the gap in r²SCAN is typically 0 to 15% below the measured edge of absorption, by our tests."], "values": {"r²SCAN_gap_without_the_coupling_eV": 4.55, "r²SCAN_gap_with_the_coupling_eV": 4.48, "valence_top_at": "near k = (0, 0.33, 0)", "conduction_bottom_at": "zone-boundary point k = (0, 0, 1)", "valence_spin_splitting_meV": 0, "valence_spin_splitting_coefficient_α_eV_Å": 0, "conduction_spin_splitting_meV": 0, "conduction_spin_splitting_coefficient_α_eV_Å": 0}, "structure": {"cell": {"a": 6.772, "b": 11.962, "c": 17.936}, "sites": [["Na", "16f", 0.0077, 0.0588, 0.1536], ["Lu", "8d", 0.25, 0.3207, 0], ["Mo", "8e", 0, 0.25, 0.3239], ["P", "8d", 0.25, 0.0676, 0], ["O", "16f", 0.0387, 0.1296, 0.7701], ["O", "16f", 0.0728, 0.1482, 0.0069], ["O", "16f", 0.214, 0.2278, 0.3802], ["O", "16f", 0.2402, 0.009, 0.5684]], "relaxed_in": "r²SCAN", "starting_structure": "a calculated one from the Materials Project"}, "ground_state": {"method": "r²SCAN", "program": "dft", "energy_above_hull_meV_per_atom": 19, "magnetic_order": "none"}, "notes_on_the_results": {"notes": ["Without the coupling, neither edge is a threefold level that lies clear of the other bands, so no split-off energy is given."]}, "run_times": {"this_property": ["r²SCAN+SOC single point with band energies (52 atoms, 16 k-points, with a search for the band edges over many further k-points): 59 s on 16 vCPUs (AMD EPYC)."]}}